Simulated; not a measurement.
{"material": "amorphous SiO₂/largely crystalline HfO₂ with an oxide layer of Y, at 3.6×10¹⁴ cations/cm²", "family": "thinner and thicker dipole layers between amorphous silica and largely crystalline hafnia", "design": {"dopant": "Y", "codopant": null, "share": 50, "cations": 4}, "added_cations_1e14_per_cm2": {"Y": 3.63}, "method": "Learned potentials made this structure. NEP89 quenched the two films, and PET-MAD relaxed them, and then, with every mass set to 25 u, melted the middle of the stack at 5000 K, held it at 3200 K for 4.5 ps, cooled it to 1400 K in 9 ps and then to 100 K, and relaxed it. r²SCAN at 500 eV (PAW, Γ point, dipole correction) then relaxed it for up to 12 steps, towards 0.12 eV/Å. Atoms tagged 0 stayed where the potentials put them, and those tagged 2 moved as one body. The undoped stacks' and crystalline oxides' values were calculated beforehand in the DFT code, with the same PAW files. A threshold shift is the vacuum step of a blank, which is the same stack with a layer of HfO₂, less this stack's. The blank's layer has as many cations as this one. What HSE06 adds to the blank is taken from a blank with eight. No cell was tested for whether bonds still join the silica to the hafnia.", "check_against_measurements": "At this dose the method failed its check. With La, Al and Y, mean shifts from the blank were 0.165 V off, where predicting no shift gives 0.166, though the three came out in the measured order. From the stack with no layer, which wasn't the check's zero, they were 0.05 V off. The measured values were interpolated or scaled from other doses, and the other elements and quantities are unchecked at this one. Measured with Y alone, in other stacks: −0.14 V for 0.1 nm of its oxide, and −0.22 V for 0.7 nm (Zheng et al., IEEE Transactions on Electron Devices, 2022).", "limits": "There is no silicon channel, gate metal or fixed charge, and the layer was put at the interface by hand. The potentials have no explicit long-range electrostatics. PET-MAD's energies favour large dipoles more than r²SCAN's do, so it probably exaggerates differences between layers. The slab's free faces can set its gap. The melt's height is fixed by an assumed volume for each oxide, which the added thickness mostly repeats.", "note": "This is one small glass. Its step scatters from glass to glass by 0.6 to 1.2 V, depending on the layer, so only the mean of many is a prediction. A state's shares are as the DFT code divides it among the atoms, and another division would give other shares.", "zero_of_the_shifts": "The blank only adds HfO₂ to HfO₂, which should shift nothing, yet its vacuum step lies 0.21 ± 0.05 V from that of the stack with no layer, for an unknown cause. So the zero of these shifts is unsure by about that much, and those from the blank were mostly more negative than the measured ones. This layer's mean shift is negative from the blank and positive from the stack with no layer, so the calculation doesn't show which way it moves a threshold.", "threshold_shift_of_all_cells_V": {"mean": -0.165, "standard_error": 0.071, "cells": 128, "mean_from_the_stack_with_no_layer": 0.048}, "r2SCAN": {"vacuum_step_hafnia_less_silica_eV": 0.382, "slab_gap_eV": 2.995, "highest_filled_state_shares": {"O": 0.94, "Si": 0.0, "Hf": 0.04, "Y": 0.02}, "lowest_empty_state_shares": {"O": 0.62, "Si": 0.37, "Hf": 0.02, "Y": 0.0}, "threshold_shift_V": -1.554, "largest_force_left_eV_per_angstrom": 0.041, "dopants": {"Y": {"effective_coordination_number": 6.15, "oxygen_bond_angstrom": 2.32, "share_of_its_oxygens_on_Si": 0.29, "share_of_its_oxygens_on_Hf": 0.88}}, "Si_O_Si_bridges": 41, "oxygens_on_one_Si": 13, "O_O_bonds": 0}, "structure_from_the_learned_potentials": {"cell_angstrom": [10.5, 10.5, 28.0], "elements": "O Si O Si O O O Si O O Si Si O O Si Si O Si O Si O O O O O O Si O O Si Si O Si O O O O O O O O O Si O Si Si Si Si O O O O O O O O Si Si O O O O Si Si O O Si O O O O Si O O Hf O Hf O O O O O O O Hf Hf O Hf O O O O O O O O O O O Hf O Hf O O O Hf Hf O Hf O Hf O O O O Hf O O O O O Hf Hf Hf O Hf O Hf O O O O O Hf Hf O Hf Hf Hf O Hf O Hf O Y O O Y O O Y O O Y", "tags": "1001101011100111000101100011100111001000000110010111100010001011001111101211211111111112221221112222222121112221222121212221111122212112222111221111111111", "positions_angstrom": [[5.998, 1.274, 14.599], [8.084, 5.656, 6.666], [2.458, 1.23, 7.862], [0.739, 1.442, 12.206], [3.979, 5.972, 9.908], [4.621, 7.228, 5.571], [2.716, 3.313, 9.817], [8.967, 0.831, 7.25], [1.771, 6.322, 13.658], [5.966, 8.632, 10.847], [3.642, 4.478, 10.558], [7.81, 8.662, 6.867], [7.625, 8.585, 8.5], [8.345, 6.79, 10.637], [2.44, 6.485, 12.195], [6.334, 8.951, 9.394], [8.011, 5.58, 8.294], [2.859, 3.557, 5.833], [8.404, 7.239, 6.339], [8.259, 6.804, 12.271], [5.014, 1.647, 7.308], [6.784, 7.069, 12.775], [10.175, 2.758, 12.185], [6.356, 9.006, 6.235], [0.539, 3.223, 8.03], [4.599, 8.04, 8.034], [6.036, 2.8, 11.264], [9.345, 4.401, 10.287], [0.988, 4.875, 15.673], [5.016, 5.669, 5.985], [3.93, 6.607, 8.46], [5.261, 5.633, 15.498], [1.235, 7.374, 9.355], [2.77, 4.926, 11.83], [9.648, 1.973, 6.301], [4.716, 5.544, 7.563], [0.903, 0.869, 10.627], [10.43, 6.488, 9.018], [6.643, 5.344, 5.901], [5.637, 10.237, 8.824], [2.336, 6.854, 8.218], [2.965, 3.714, 7.444], [6.07, 1.26, 8.456], [7.53, 3.214, 11.806], [6.348, 6.847, 15.559], [10.417, 3.417, 6.512], [4.815, 8.59, 6.505], [9.28, 9.737, 12.514], [9.85, 0.458, 8.544], [9.385, 9.724, 10.849], [8.002, 10.496, 13.217], [2.142, 1.74, 12.917], [1.592, 7.13, 10.935], [3.967, 4.629, 5.238], [7.546, 1.38, 7.808], [0.984, 8.976, 9.11], [7.576, 0.872, 14.643], [3.644, 0.997, 6.72], [3.87, 9.921, 6.29], [9.304, 4.615, 6.281], [5.133, 1.946, 12.245], [1.226, 3.705, 5.529], [9.044, 5.812, 9.545], [9.032, 3.866, 11.802], [8.76, 9.914, 6.462], [3.258, 1.998, 5.473], [0.069, 10.224, 9.795], [5.585, 8.163, 14.863], [6.164, 2.059, 9.819], [5.163, 4.106, 10.898], [0.043, 0.148, 12.96], [2.073, 2.758, 8.396], [3.784, 3.641, 14.535], [3.211, 8.923, 20.94], [10.269, 0.982, 18.638], [8.41, 7.248, 19.057], [1.459, 7.809, 21.226], [10.19, 7.471, 17.048], [4.903, 4.926, 18.651], [3.406, 9.516, 16.714], [1.518, 7.611, 19.02], [1.169, 10.221, 18.046], [5.566, 10.199, 17.867], [8.448, 2.159, 15.078], [5.148, 10.144, 15.824], [6.759, 1.016, 18.681], [4.848, 7.414, 19.176], [10.21, 10.396, 22.329], [8.458, 3.993, 22.755], [4.957, 3.993, 22.762], [8.991, 5.327, 12.704], [8.461, 1.188, 22.704], [1.461, 9.247, 22.752], [7.972, 6.849, 15.267], [7.161, 4.698, 17.369], [8.573, 10.326, 18.454], [10.208, 8.923, 20.939], [8.458, 9.245, 22.754], [4.958, 6.436, 22.705], [3.21, 5.143, 22.331], [10.206, 1.146, 20.744], [3.211, 10.392, 22.331], [1.456, 6.437, 22.698], [8.512, 2.39, 19.017], [1.455, 1.189, 22.701], [2.917, 5.303, 15.225], [1.12, 3.748, 17.476], [7.428, 10.117, 15.721], [6.709, 10.394, 22.331], [3.212, 3.673, 20.94], [8.457, 2.558, 21.229], [9.782, 4.674, 17.718], [6.705, 3.674, 20.941], [3.211, 1.146, 20.749], [4.96, 9.244, 22.758], [3.975, 1.75, 13.852], [6.704, 6.397, 20.749], [3.761, 7.381, 12.423], [6.706, 8.925, 20.939], [5.0, 2.12, 19.054], [10.209, 6.396, 20.744], [8.458, 7.809, 21.228], [6.708, 5.142, 22.333], [3.258, 6.09, 18.619], [0.852, 8.539, 15.155], [6.469, 6.173, 18.674], [2.823, 6.81, 16.742], [5.256, 8.478, 12.872], [1.462, 3.995, 22.754], [3.21, 6.396, 20.747], [4.962, 1.187, 22.707], [6.784, 2.109, 17.059], [8.46, 6.434, 22.698], [8.464, 3.174, 16.969], [10.319, 6.358, 18.692], [10.21, 3.671, 20.939], [4.959, 7.806, 21.23], [1.461, 2.558, 21.227], [10.21, 5.143, 22.328], [1.48, 2.28, 19.011], [1.685, 8.562, 16.894], [4.014, 1.438, 16.138], [4.958, 2.556, 21.231], [6.708, 1.148, 20.747], [10.279, 6.726, 14.84], [9.25, 8.068, 12.848], [6.419, 7.444, 17.113], [5.154, 3.564, 16.822], [10.319, 2.189, 17.021], [3.056, 4.247, 17.058], [8.289, 8.611, 17.108], [1.467, 5.084, 18.946], [4.343, 10.075, 13.763], [3.36, 0.706, 18.295]]}, "structure_after_r2SCAN": {"cell_angstrom": [10.5, 10.5, 28.0], "elements": "O Si O Si O O O Si O O Si Si O O Si Si O Si O Si O O O O O O Si O O Si Si O Si O O O O O O O O O Si O Si Si Si Si O O O O O O O O Si Si O O O O Si Si O O Si O O O O Si O O Hf O Hf O O O O O O O Hf Hf O Hf O O O O O O O O O O O Hf O Hf O O O Hf Hf O Hf O Hf O O O O Hf O O O O O Hf Hf Hf O Hf O Hf O O O O O Hf Hf O Hf Hf Hf O Hf O Hf O Y O O Y O O Y O O Y", "tags": "1001101011100111000101100011100111001000000110010111100010001011001111101211211111111112221221112222222121112221222121212221111122212112222111221111111111", "positions_angstrom": [[5.932, 0.89, 14.487], [8.084, 5.656, 6.666], [2.458, 1.23, 7.862], [0.651, 1.275, 12.209], [3.988, 5.873, 9.869], [4.621, 7.228, 5.571], [2.768, 3.203, 9.797], [8.967, 0.831, 7.25], [1.731, 6.101, 13.605], [5.866, 8.449, 10.732], [3.626, 4.401, 10.552], [7.81, 8.662, 6.867], [7.625, 8.585, 8.5], [8.35, 6.676, 10.612], [2.349, 6.349, 12.147], [6.276, 8.894, 9.33], [8.011, 5.58, 8.294], [2.859, 3.557, 5.833], [8.404, 7.239, 6.339], [8.243, 6.621, 12.236], [5.014, 1.647, 7.308], [6.728, 6.776, 12.626], [10.133, 2.614, 12.149], [6.356, 9.006, 6.235], [0.539, 3.223, 8.03], [4.599, 8.04, 8.034], [5.991, 2.697, 11.277], [9.35, 4.294, 10.224], [0.986, 4.315, 15.397], [5.016, 5.669, 5.985], [3.93, 6.607, 8.46], [5.235, 5.217, 15.262], [1.224, 7.376, 9.353], [2.586, 4.804, 11.698], [9.648, 1.973, 6.301], [4.716, 5.544, 7.563], [0.854, 0.776, 10.628], [10.43, 6.488, 9.018], [6.643, 5.344, 5.901], [5.637, 10.237, 8.824], [2.336, 6.854, 8.218], [2.965, 3.714, 7.444], [6.07, 1.26, 8.456], [7.504, 3.107, 11.763], [6.312, 6.425, 15.338], [10.417, 3.417, 6.512], [4.815, 8.59, 6.505], [9.219, 9.516, 12.413], [9.85, 0.458, 8.544], [9.355, 9.563, 10.756], [7.856, 10.188, 13.008], [2.066, 1.5, 12.899], [1.554, 7.12, 10.928], [3.967, 4.629, 5.238], [7.546, 1.38, 7.808], [0.984, 8.976, 9.11], [7.494, 0.457, 14.494], [3.644, 0.997, 6.72], [3.87, 9.921, 6.29], [9.304, 4.615, 6.281], [5.15, 1.667, 12.13], [1.226, 3.705, 5.529], [9.071, 5.74, 9.53], [9.015, 3.722, 11.732], [8.76, 9.914, 6.462], [3.258, 1.998, 5.473], [0.031, 10.166, 9.775], [5.531, 7.774, 14.716], [6.116, 2.149, 9.748], [5.08, 4.022, 11.087], [-0.081, -0.022, 12.916], [2.073, 2.758, 8.396], [3.86, 3.231, 14.361], [3.2, 8.216, 20.714], [10.237, 0.382, 18.415], [8.406, 6.61, 18.826], [1.448, 7.102, 20.999], [10.182, 6.82, 16.854], [4.922, 4.317, 18.374], [3.318, 9.026, 16.478], [1.502, 6.947, 18.805], [1.126, 9.582, 17.941], [5.493, 9.634, 17.654], [8.403, 1.734, 14.873], [5.068, 9.688, 15.671], [6.726, 0.418, 18.461], [4.828, 6.773, 18.932], [10.199, 9.689, 22.102], [8.448, 3.286, 22.528], [4.946, 3.286, 22.536], [9.02, 5.16, 12.643], [8.45, 0.481, 22.477], [1.451, 8.54, 22.526], [7.93, 6.44, 14.991], [7.172, 4.158, 17.083], [8.544, 9.737, 18.208], [10.198, 8.216, 20.713], [8.447, 8.538, 22.528], [4.948, 5.729, 22.479], [3.2, 4.436, 22.104], [10.196, 0.439, 20.518], [3.2, 9.686, 22.105], [1.445, 5.73, 22.471], [8.499, 1.768, 18.804], [1.444, 0.482, 22.475], [2.898, 4.851, 15.034], [1.125, 3.13, 17.198], [7.402, 9.665, 15.515], [6.699, 9.687, 22.104], [3.201, 2.966, 20.713], [8.447, 1.851, 21.002], [9.798, 4.053, 17.45], [6.694, 2.967, 20.715], [3.2, 0.44, 20.522], [4.949, 8.537, 22.532], [3.944, 1.351, 13.721], [6.693, 5.69, 20.522], [3.742, 7.106, 12.332], [6.696, 8.218, 20.712], [4.976, 1.493, 18.87], [10.198, 5.689, 20.518], [8.447, 7.102, 21.002], [6.697, 4.435, 22.106], [3.249, 5.451, 18.39], [0.634, 8.147, 15.076], [6.47, 5.599, 18.428], [2.797, 6.29, 16.53], [5.238, 8.185, 12.738], [1.451, 3.288, 22.528], [3.2, 5.69, 20.521], [4.952, 0.48, 22.481], [6.747, 1.554, 16.876], [8.45, 5.728, 22.472], [8.446, 2.601, 16.785], [10.312, 5.705, 18.48], [10.2, 2.964, 20.713], [4.948, 7.099, 21.003], [1.45, 1.851, 21.001], [10.199, 4.436, 22.101], [1.481, 1.654, 18.76], [1.63, 8.018, 16.73], [3.916, 0.976, 15.94], [4.948, 1.849, 21.005], [6.697, 0.441, 20.521], [10.237, 6.209, 14.697], [9.215, 7.878, 12.77], [6.456, 6.932, 16.908], [5.153, 3.036, 16.527], [10.302, 1.572, 16.786], [3.049, 3.742, 16.814], [8.333, 8.068, 16.849], [1.456, 4.427, 18.689], [4.28, 9.724, 13.578], [3.3, 0.156, 18.145]]}, "run_times": ["melt and quench of 2 cells with the learned potential PET-MAD, 64 runs (154 atoms): 2,004 to 4,438 s each on 4 vCPUs (AMD EPYC, Intel Xeon).", "r²SCAN relaxation, 128 runs (154 atoms): 98 to 738 s each on 16 vCPUs (AMD EPYC, Intel Xeon).", "HSE06 single point, 4 runs (154 atoms): 364 to 607 s each on 16 vCPUs (AMD EPYC)."]}